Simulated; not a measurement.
{"formula": "HoRhIn", "space_group": "P-62m", "property": "orbital make-up of the electronic states", "method": {"name": "r²SCAN, with Löwdin's projections of the states", "program": "our DFT code", "known_error": "In our tests on 61 crystals, our DFT code and VASP agreed within 0.05 eV on a centre and 1 point on a share nine times in ten, but another choice of orbitals often changes a share by 10 to 60% of itself, and typically moves a centre by 0.1 eV, or by 0.3 for an early metal's d and 0.7 for a metal's p."}, "notes": ["Our DFT code projects the states on free atoms' orbitals, made orthogonal by Löwdin's method, and our own script averages over energy, so counts and shares are approximate.", "A shell's centre is the mean energy of the middle 80% of its filled states, over all its element's atoms, and its marks are the means around their 10% and 90% points. Its count includes its share of the bonds, so a formally empty shell has one too.", "Energies are from the Fermi level, and states are counted down to −12 eV, or −17 for Ho 5d, In 5s and In 5p. A shell may have gaps between its marks, so its centre is a mean and needn't be a level. Weight in a distant band can pull a mark far out, and the centre too.", "Densities of states are of both spins, and are converged to about 5%, except beside narrow peaks and in dips. Those at the Fermi level are averaged over about 0.1 eV, so beside a steep edge they take in its tail.", "The rest of the states lies in shells that aren't named, such as most elements' outer s, or in no orbital, as between the atoms. Most metals' empty p shells aren't projected on, so their neighbours' counts and shares take in part of that weight.", "The d shell of Ho is wide enough to take in part of the neighbours' states, so its weight in the filled states and at the Fermi level can be too high.", "These states are calculated without spin–orbit coupling, which would split In 5p.", "The remaining notes are on the crystal's structure and ground state.", "A real form can lie above another if it is made at high pressure or temperature. DFT can also misrank two forms, as r²SCAN puts rutile above anatase, and hcp Co above bcc.", "Ho is calculated as trivalent, with its 4f electrons held in the core, so their moment and levels are left out. Its PAW file is pslibrary's, regenerated with an added f projector that was set by agreement with VASP."], "caution": "The crystal's structure or ground state is in some doubt; see the notes after the results.", "values": {"filled_shells": {"Ho 5d": {"electrons_per_atom": 2.0, "centre_eV": -2.41, "lower_mark_eV": -5.5, "upper_mark_eV": -0.4}, "Rh 4d": {"electrons_per_atom": 8.5, "centre_eV": -2.27, "lower_mark_eV": -3.4, "upper_mark_eV": -1.2}, "In 5s": {"electrons_per_atom": 1.1, "centre_eV": -6.04, "lower_mark_eV": -7.8, "upper_mark_eV": -2.1}, "In 5p": {"electrons_per_atom": 2.1, "centre_eV": -2.69, "lower_mark_eV": -5.5, "upper_mark_eV": -0.4}}, "states_at_the_fermi_level_per_eV_per_atom": 0.58, "mean_states_per_eV_per_atom_in_ranges_from_the_fermi_level": {"−1.5 to 0 eV": 0.6, "−0.3 to 0 eV": 0.56, "0 to 0.3 eV": 0.58, "0 to 1.5 eV": 0.51}, "shares_at_the_fermi_level_percent": {"Ho 5d": 35, "In 5p": 31, "Rh 4d": 24, "In 5s": 2, "the rest": 8}, "states_at_the_fermi_level_per_eV_per_atom_of_its_element": {"Ho 5d": 0.6, "Rh 4d": 0.42, "In 5s": 0.038, "In 5p": 0.53}}, "structure": {"cell": {"a": 7.457, "c": 3.88}, "sites": [["Ho", "3f", 0.4062, 0, 0], ["Rh", "1a", 0, 0, 0], ["Rh", "2d", "1/3", "2/3", 0.5], ["In", "3g", 0.7428, 0, 0.5]], "relaxed_in": "r²SCAN", "starting_structure": "a measured one from the Crystallography Open Database"}, "ground_state": {"method": "r²SCAN", "program": "our DFT code", "energy_above_hull_meV_per_atom": 7, "magnetic_order_without_4f_moments": "none"}, "notes_on_the_results": {"notes": ["Within 1.5 eV of the Fermi level the density of states, per eV and atom and averaged over about 0.1 eV, is highest (0.88) at +0.40 eV. It stays above half of that from −0.72 to +0.83 eV. Within 1.5 eV of the Fermi level it is lowest (0.25) at the upper end of that range.", "The remaining notes are on the crystal's structure and ground state.", "The crystal lies 7 meV per atom above another structure of this formula, one built by analogy with a form of LuRhIn, in space group Pnma."]}, "run_times": {"this_property": ["Our DFT code, r²SCAN single point with density of states (9 atoms, 324 k-points, 1,700-point k-mesh for the density of states): 22 s on 16 vCPUs (AMD EPYC)."]}}